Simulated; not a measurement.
{"what": "Modifying a surface, as before an etch: added O, on Ge(100)-(2×1), with one Cl on each dimer atom", "coverage": "8 O atoms in the cell, which is 6.3 per nm², or 1 for each (1×1) cell of the unreconstructed face", "series": "The coverage changes, through 1, 2, 4, 8, 16 and 24 in the cell.", "method": "Plane-wave PAW DFT in our DFT code, with a smooth cutoff centred on 570 eV, a Γ-centred 3×3 mesh, a dipole correction, and Gaussian smearing of 0.02 eV, extrapolated to zero. Slabs and gases were relaxed in r²SCAN+rVV10. RPBE, rev-vdW-DF2 and HSE06 are single points on the r²SCAN+rVV10 structures and lattice, and of those only rev-vdW-DF2 has dispersion. The cell keeps the untreated lattice, so a modified layer can be strained. Energies have no zero-point, thermal or spin–orbit terms, and none is a barrier. Each slab's energy had a search for lower electronic states, spin-polarised ones included (a lighter one in HSE06). Each gas is the lowest of a few shapes, in each functional's own lowest spin, which needn't be the measured ground state.", "starting_surface": "Cl₈Ge₅₆H₁₆, over 128.0 Å². The slab was cut from the bulk crystal, with 7 atomic layers and an H-capped back. The lowest 2 layers and their H are held.", "search": "Basin hopping with short anneals, on the learned potentials PET-MAD-XS and PET-MAD-S (1.6), which have no spin, tried 7,904 structures, with the added atoms on the surface, in its bonds and beneath it. From the lowest, 400 more were tried on another learned potential. The surface's own atoms could move, but none was added or lost. A structure didn't count if a molecule had come off, if two like added atoms had bonded, if one lay among the held atoms, or if it stood over 6 Å above the starting top. DFT calculated 20 of them and relaxed 16, with PET-MAD-S choosing the optimiser's steps. The lowest in this cell needn't be the real surface's form, nor one that it can reach.", "known_errors": "This kind's check against measurements passed for structures, and missed for energies and levels. In r²SCAN+rVV10, 25 bond lengths of adatoms on metals, Si and Ge were off by a mean 1.3% (0.03 Å), and the commonest site was right in all 30 layers, though for I on Ni(100) the lowest structure was a rebuilt one, and not the measured overlayer. It overbound H, O, Cl and I on metals by a mean 12% of the bond to the free atom (0.41 eV in 14 cases, against a mark of 8%), and by 28% in the four with a halogen. On those 14, rev-vdW-DF2 erred by 12% and RPBE by 5%. They take the lowest calculated coverage, which can be below the measured one. In r²SCAN+rVV10, eight changes of a work function, ionisation energy or electron affinity were off by a mean 38% (0.51 eV, against a mark of 25%), and 11 of 12 measured signs were right. The largest error was 87% (2.6 eV), for O on diamond, where the search found a rebuilt layer that the real surface needn't have. No binding energy was checked on a semiconductor. Against nine measured enthalpies of reactions among main-group gases, the bare electronic energies were off by a mean 2% (0.16 eV) in r²SCAN+rVV10, 8% in RPBE, 5% in rev-vdW-DF2 and 2% in HSE06. Against four of tungsten's fluorides, which also lack spin–orbit coupling, r²SCAN+rVV10 overbound by a mean 7% (0.9 eV). Removal energies haven't been checked against measurements, and aren't etch rates. They can jump by several eV between coverages, with how well the hole heals. Of about 1,600 whose remaining atoms another calculation also reached, a fifth were over 10% lower with the rest in its lowest known form. RPBE's removal energies can be far below the others'. In one test each on Si, TiN and HfO₂, relaxing the slabs in RPBE at its own volume raised them by 1, 5 and 19% (up to 0.65 eV), which closed under a fifth of that difference. A second search, twice as hard and from another seed, ended over 0.05 eV a cell above or below the first in 3 of 78 plain overlayers, and in 33 of 76 rebuilt layers. Those 33 differed by a median 3% of the mean reaction energy (0.04 eV), and four by over 10%. On the same structures and one k-point, VASP differed from our DFT code by a mean 0.7% in both 173 reaction energies (0.01 eV) and 100 removal energies (0.03 eV). Lower structures can still have been missed. A rebuilt layer's shift of levels depends on the structure that its search ended in, which all the methods share. In 76 such layers a second search moved it by a mean 22% (0.24 eV) in r²SCAN+rVV10, and by up to 2 eV, with a change of sign. It moved 78 plain overlayers' shifts by a mean 4%, and seven of those by 0.05 to 0.5 eV.", "lowest_structure_in_r²SCAN+rVV10": "Back bonds broken in the cell: 10. Added atoms that lie beneath a neighbour: 6. Atoms other than H, N, O, S and halogens that lie over 1.2 Å from the starting places that they best match: 1 Ge (up to 2.0 Å; 1 lifted by over 1.5 Å, and at most 1.9). New bonds among the surface's own atoms: 1 Ge–Ge.", "reaction_energies_eV (negative is downhill)": [{"reaction": "1/2 O₂(g) → O(surface)", "mean_from_the_starting_surface": {"r²SCAN+rVV10": -2.52, "RPBE": -1.94, "rev-vdW-DF2": -2.39, "HSE06": -2.28}, "methods_on_its_sign": "they agree", "mean_from_4_to_8_in_the_cell": {"r²SCAN+rVV10": -2.57, "RPBE": -2.09, "rev-vdW-DF2": -2.5, "HSE06": -2.35}}, {"reaction": "O(g) → O(surface)", "mean_from_the_starting_surface": {"r²SCAN+rVV10": -5.36, "RPBE": -4.84, "rev-vdW-DF2": -5.47, "HSE06": -4.99}, "methods_on_its_sign": "they agree"}, {"reaction": "H₂O(g) → O(surface) + H₂(g)", "mean_from_the_starting_surface": {"r²SCAN+rVV10": -0.04, "RPBE": 0.42, "rev-vdW-DF2": 0.03, "HSE06": 0.34}, "methods_on_its_sign": "they disagree"}], "taking_off_an_atom": {"about": "The energy to take one atom of the surface into the gas, alone or with ligands from within 5 Å. PET-MAD-S ranked up to 12 unlike atoms that have enough within that reach, mostly with only their own and the nearest others, and DFT relaxed what the easiest of those left behind. That had no further search, so each value is an upper bound on its reaction's energy in this cell. A lone atom was taken from a modified site. Bonds and moves are net changes, since a like atom can drop into the hole. Only these products were tried.", "from_this_surface": [{"leaves_as": "GeCl(g)", "its_unpaired_electrons_in_r²SCAN+rVV10": 1, "energy_eV": {"r²SCAN+rVV10": 3.54, "RPBE": 2.34, "rev-vdW-DF2": 3.24, "HSE06": 3.04}, "methods_on_the_sign": "they agree", "bonds_cut": {"Ge–Ge": 1, "Ge–O": 2}, "net_bonds_gained_by_the_rest": {"Ge–O": 1, "Ge–Ge": -1}, "its_ligands": "It had 1 of its 1 ligand already.", "atoms_tried": 6, "largest_move_of_the_rest_Å": 2.35}, {"leaves_as": "GeO(g)", "its_unpaired_electrons_in_r²SCAN+rVV10": 0, "energy_eV": {"r²SCAN+rVV10": 2.39, "RPBE": 1.25, "rev-vdW-DF2": 2.13, "HSE06": 1.97}, "methods_on_the_sign": "they agree", "bonds_cut": {"Ge–Cl": 1, "Ge–O": 2}, "net_bonds_gained_by_the_rest": {"Ge–Cl": 1}, "its_ligands": "It had 1 of its 1 ligand already.", "atoms_tried": 6, "largest_move_of_the_rest_Å": 2.58}], "from_the_starting_surface": [{"leaves_as": "GeCl(g)", "its_unpaired_electrons_in_r²SCAN+rVV10": 1, "energy_eV": {"r²SCAN+rVV10": 4.75, "RPBE": 3.36, "rev-vdW-DF2": 3.96, "HSE06": 4.51}, "methods_on_the_sign": "they agree", "bonds_cut": {"Ge–Ge": 3}, "its_ligands": "It had 1 of its 1 ligand already.", "atoms_tried": 2, "largest_move_of_the_rest_Å": 1.55, "with_the_rest_in_its_lowest_known_form": {"about": "Another calculation reached a lower structure of the remaining atoms, from another starting surface on the same held atoms. Getting there from this one may take several hops, which weren't calculated.", "energy_eV": {"r²SCAN+rVV10": 4.51, "RPBE": 3.48, "rev-vdW-DF2": 3.78, "HSE06": 4.32}}}]}, "the_modified_layer": {"about": "All in r²SCAN+rVV10, as means over each group. For the surface's own atoms, two numbers are the values before and after the modification. Bonds are judged by distance. A back bond joins two of the starting surface's atoms, other than H and terminal groups, and counts as broken once it's 25% longer or another atom has gone into it. ICOHP (more negative for a stronger covalent bond, and not a bond energy) and the bond order ICOBI come from our DFT code's own, still provisional projection, and compare only between bonds of the same elements. Bader's charges are left out where their basins are in doubt. Löwdin's depend on the projection, and show only trends.", "added_atoms": [{"atoms": "5 O, bonded to 2 Ge, with at least one of those over 0.6 Å above it", "height_over_those_Å": -0.02, "Bader_charge_e": -1.28, "Löwdin_charge_e": -0.75, "O–Ge": {"length_Å": 1.78, "range_Å": [1.74, 1.85], "ICOHP_eV": -7.25, "ICOBI": 0.77}}, {"atoms": "2 O, bonded to 2 Ge", "height_over_those_Å": 0.29, "Bader_charge_e": -1.27, "Löwdin_charge_e": -0.74, "O–Ge": {"length_Å": 1.765, "ICOHP_eV": -7.44, "ICOBI": 0.77}}, {"atoms": "1 O, bonded to 3 Ge, with at least one of those over 0.6 Å above it", "height_over_those_Å": -0.03, "Bader_charge_e": -1.27, "Löwdin_charge_e": -0.67, "O–Ge": {"length_Å": 1.944, "range_Å": [1.84, 2.14], "ICOHP_eV": -5.12, "ICOBI": 0.58}}], "lowest_and_highest_added_atom_over_the_starting_top_Å": [-2.88, -0.85], "mean_distance_to_the_nearest_like_added_atom_Å": {"O": 2.7}, "the_surface's_atoms": [{"atoms": "4 Ge, bonded to 1 O of the added atoms", "rise_Å": 0.01, "Bader_charge_e": [0.39, 1.03], "change_of_Löwdin_charge_e": 0.46, "back_bonds_an_atom": {"before": 3.2, "kept": 2.0, "broken": 1.2, "new": {"Ge": 0.2}}, "kept_back_bonds": {"to": "Ge", "length_Å": [2.452, 2.438], "ICOHP_eV": [-5.17, -5.28], "ICOBI": [0.862, 0.832]}}, {"atoms": "4 Ge, bonded to 2 O of the added atoms", "rise_Å": 0.19, "Bader_charge_e": [0.25, 1.47], "change_of_Löwdin_charge_e": 0.83, "back_bonds_an_atom": {"before": 3.5, "kept": 1.5, "broken": 2.0}, "kept_back_bonds": {"to": "Ge", "length_Å": [2.469, 2.463], "ICOHP_eV": [-5.02, -5.16], "ICOBI": [0.855, 0.799]}}, {"atoms": "1 lifted Ge, bonded to 2 O of the added atoms", "rise_Å": 1.9, "Bader_charge_e": [0.52, 1.3], "change_of_Löwdin_charge_e": 0.4, "back_bonds_an_atom": {"before": 3.0, "kept": 0.0, "broken": 3.0}}, {"atoms": "1 Ge, bonded to 3 O of the added atoms", "rise_Å": 1.07, "Bader_charge_e": [0.52, 2.42], "change_of_Löwdin_charge_e": 1.17, "back_bonds_an_atom": {"before": 3.0, "kept": 0.0, "broken": 3.0}}], "broken_back_bonds_in_the_cell": 10}, "levels_eV": {"about": "The edges are the highest filled and lowest empty levels on the mesh, from the vacuum over the top face. The whole slab's are often states of its untreated back, so the upper half's take only levels with a third or more of their weight above about the starting slab's middle, and can jump by 1 eV or more as a level crosses that share. They are a thin slab's, which may be surface states, and aren't the bulk's ionisation energy or electron affinity.", "edges": {"r²SCAN+rVV10": {"before": {"whole_slab": [-6.4, -5.08], "upper_half": [-6.4, -5.08]}, "after": {"whole_slab": [-6.41, -4.96], "upper_half": [-6.41, -4.96]}}, "HSE06": {"before": {"whole_slab": [-6.65, -4.92], "upper_half": [-6.65, -4.92]}, "after": {"whole_slab": [-6.68, -4.8], "upper_half": [-6.68, -4.8]}}}, "rise_of_the_vacuum_level_over_the_held_atoms'_potential": {"r²SCAN+rVV10": 0.0, "RPBE": -0.03, "rev-vdW-DF2": 0.0, "HSE06": -0.01}}, "other_structures": {"others_that_r²SCAN+rVV10_relaxed_to_within_0.01_to_0.2_eV_a_cell": 4, "some_with_other_sites_or_bonds (which needn't be the next lowest)": [{"r²SCAN+rVV10_energy_above_this_one_eV_a_cell": 0.38, "added_atoms": "4 O bonded to 3 Ge; 4 O bonded to 3 Ge, with at least one of those over 0.6 Å above it. Broken bonds of the surface's own: 8."}]}, "structure": {"about": "Relaxed in r²SCAN+rVV10, in Cartesian Å, and without its 48 deepest atoms.", "cell": [[11.313, 0.0, 0.0], [0.0, 11.313, 0.0], [0.0, 0.0, 31.0]], "added": ["O 1.17 10.42 12.43", "O 6.64 3.98 12.01", "O 9.39 4.49 11.60", "O 3.74 9.35 11.54", "O 1.42 7.74 11.50", "O 4.31 1.28 11.36", "O 5.97 10.67 10.67", "O 0.03 5.77 10.41"], "others": ["Cl 2.58 8.55 14.35", "Cl 7.96 5.98 13.89", "Cl 0.09 5.77 13.62", "Cl 6.38 0.69 13.62", "Cl 2.58 3.15 13.24", "Ge 8.08 3.84 13.16", "Cl 8.31 9.16 13.13", "Cl 4.59 6.34 12.91", "Cl 10.13 1.16 12.57", "Ge 2.23 9.04 12.34", "Ge 10.30 6.08 11.83", "Ge 6.03 0.92 11.53", "Ge 5.78 5.40 11.39", "Ge 8.87 8.10 11.35", "Ge 0.08 11.24 11.31", "Ge 3.13 2.60 11.25", "Ge 7.09 7.00 10.08", "Ge 4.44 9.98 10.05", "Ge 1.42 1.43 9.98", "Ge 9.92 9.83 9.97", "Ge 7.52 1.96 9.91", "Ge 4.27 4.26 9.90", "Ge 9.30 3.78 9.90", "Ge 1.22 7.00 9.89", "Ge 8.47 0.04 8.66", "Ge 11.24 2.82 8.66", "Ge 5.66 8.40 8.65", "Ge 2.88 0.02 8.63", "Ge 2.83 5.67 8.60", "Ge 8.41 5.62 8.54", "Ge 5.71 2.88 8.50", "Ge 11.31 8.54 8.46"]}, "second_code": {"method": "r²SCAN+rVV10 single points on the same structures, in our DFT code and in VASP (600 eV), in eV. Both use one k-point, so they compare the codes and aren't converged values.", "1/2 O₂(g) → O(surface)": {"our DFT code": -2.49, "VASP": -2.46}, "taking off GeCl(g)": {"our DFT code": 3.5, "VASP": 3.55}}, "run_times": ["r²SCAN+rVV10 relaxation of the starting surface in our DFT code, with other functionals' single points (80 atoms): 775 s on 16 vCPUs (AMD EPYC).", "r²SCAN+rVV10 relaxations of a gas in our DFT code, with other functionals' single points, 6 runs (1 to 3 atoms): 29 to 800 s each on 8 vCPUs (AMD EPYC).", "relaxations with the treatment undone, on the learned potential PET-MAD-S (1.6): 59 s on 16 vCPUs (Intel Xeon).", "r²SCAN+rVV10 relaxations of the surfaces that products leave behind, in our DFT code, with other functionals' single points (78 atoms): 4,196 s on 16 vCPUs (Intel Xeon).", "HSE06 single points in our DFT code, from r²SCAN+rVV10's states, 2 runs (80 to 88 atoms): 105 to 168 s each on one H100.", "a look for atoms to remove, on the learned potential PET-MAD-S (1.6): 32 s on 16 vCPUs (Intel Xeon).", "basin hopping on the learned potentials PET-MAD-XS and PET-MAD-S (1.6), 2 runs (88 atoms): 1,325 to 1,495 s each on 16 vCPUs (AMD EPYC).", "relaxations with a learned potential, and not DFT, 2 runs (88 atoms): 20 to 30 s each on one shared H100.", "r²SCAN+rVV10 relaxations of a coverage's candidates in our DFT code, with other functionals' single points (88 atoms): 7,646 s on 16 vCPUs (AMD EPYC).", "r²SCAN+rVV10 relaxations of the surfaces that products leave behind, in our DFT code, with other functionals' single points (86 atoms): 8,506 s on 32 vCPUs (Intel Xeon).", "single point with r²SCAN+rVV10 in our DFT code, 3 runs (80 to 88 atoms): 138 to 179 s each on 16 vCPUs (AMD EPYC 9755, Intel Xeon 6975P-C)."]}